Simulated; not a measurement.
{"formula": "Sc2V4Ga3N3", "space_group": "C2/c", "property": "Bader charges", "method": {"name": "r²SCAN, with Bader's analysis of the density", "program": "our DFT code", "known_error": "In our tests on over 100 crystals, our DFT code's and VASP's mean charges of an element differed by 0.01 e in the median, and by about 0.3 e at most, in perchlorates, where our DFT code's match a calculation with all the electrons."}, "notes": ["A Bader charge is not an oxidation state: in a salt it's usually smaller, and in an alloy it also counts how the atoms share the space.", "Our own script averages the atoms' charges, and gives any maximum of the density on a bond between two like atoms of a non-metal or metalloid to those atoms.", "Electrons between the atoms, as in an electride, count as an atom's unless the density has a maximum there."], "caution": "The crystal's structure or ground state is in some doubt; see the notes after the results.", "values": {"mean_charges_e": {"Sc": 1.62, "V": 1.19, "Ga": -0.87, "N": -1.79}, "mean_basin_volumes_Å3": {"Sc": 10.4, "V": 9.9, "Ga": 19.8, "N": 10.9}}, "structure": {"cell": {"a": 9.073, "b": 5.262, "c": 13.145, "beta": 103.28}, "sites": [["Sc", "8f", 0.0437, 0.0801, 0.8915], ["V", "8f", 0.109, 0.4154, 0.075], ["V", "8f", 0.2256, 0.4192, 0.4247], ["Ga", "4e", 0, 0.459, 0.25], ["Ga", "8f", 0.2304, 0.1479, 0.2506], ["N", "4c", 0.25, 0.25, 0], ["N", "8f", 0.0818, 0.2448, 0.4998]], "relaxed_in": "r²SCAN", "starting_structure": "a calculated one from the Open Quantum Materials Database"}, "ground_state": {"method": "r²SCAN", "program": "our DFT code", "energy_above_hull_meV_per_atom": 25, "magnetic_order": "antiferromagnetic"}, "notes_on_the_results": {"notes": ["The remaining notes are on the crystal's structure and ground state.", "Only some starts reach its moments, and DFT often gives such a metal moments that the real one lacks, so this one's may not be real."]}, "run_times": {"this_property": ["Our DFT code, r²SCAN single point with Bader charges (24 atoms, 288 k-points, spin-polarised): 3.2 min on 16 vCPUs (AMD EPYC)."]}}